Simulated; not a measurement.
{"material": "amorphous Co₆₄B₁₅Fe₁₂Zr₉", "nominal_atomic_percent": {"B": 15.0, "Co": 64.0, "Fe": 12.0, "Zr": 9.0}, "how_its_cells_were_made": "The learned potential PET-OMat-S 1.0 cooled 4 melts of about 100 atoms (starting temperature 3300 to 3500 K) at 90 to 96 K/ps, with its pressure corrected to DFT's, to 45% of their starting temperature, and then to 300 K in a few ps. VASP, in r²SCAN at one k-point, with collinear spin from a ferromagnetic start, then relaxed each glass's atoms and volume at 0 K. So fast a quench leaves more disorder than a real glass has, and the composition may really crystallise or unmix.", "cell": "Number 2 of 4. One cell's values scatter about the glass's.", "atoms_in_the_cell": {"B": 15, "Co": 65, "Fe": 12, "Zr": 9}, "structure": {"method": "A learned potential's quench, relaxed in r²SCAN by VASP.", "cubic_cell_side_angstrom": 10.426, "positions_angstrom": {"B": [[10.21, 6.07, 8.35], [5.86, 0.12, 8.66], [10.2, 2.06, 4.61], [2.58, 0.53, 0.21], [9.86, 6.45, 10.08], [5.24, 9.53, 1.19], [8.11, 7.17, 6.16], [0.95, 5.5, 2.65], [8.91, 0.59, 6.97], [2.37, 3.98, 8.13], [0.83, 1.33, 8.32], [2.71, 7.77, 1.06], [5.03, 7.32, 6.91], [4.68, 3.99, 4.62], [9.97, 2.65, 1.71]], "Co": [[2.83, 5.14, 4.03], [4.2, 3.12, 8.64], [9.78, 9.35, 2.53], [1.39, 3.5, 5.6], [5.94, 8.99, 9.84], [7.03, 0.92, 7.26], [4.53, 0.64, 7.18], [7.47, 4.92, 1.96], [5.79, 9.52, 3.11], [10.3, 9.87, 7.9], [1.68, 4.03, 1.28], [8.31, 1.32, 5.01], [7.56, 9.04, 1.27], [3.59, 8.88, 2.45], [0.57, 0.33, 10.04], [9.17, 1.66, 8.74], [6.21, 8.98, 7.33], [10.38, 2.75, 10.27], [6.68, 6.17, 7.1], [0.17, 7.68, 6.48], [9.74, 4.69, 1.22], [2.42, 2.06, 7.2], [4.09, 5.78, 7.95], [7.96, 9.42, 3.94], [2.1, 2.39, 9.6], [3.01, 4.82, 9.9], [9.7, 8.7, 0.12], [7.73, 6.76, 0.39], [5.98, 6.83, 9.14], [3.97, 0.71, 1.75], [0.78, 4.86, 9.6], [0.08, 1.56, 6.48], [9.11, 0.69, 0.8], [0.23, 3.51, 7.8], [2.83, 7.03, 6.18], [1.73, 1.49, 4.56], [1.7, 10.21, 3.17], [4.39, 8.77, 5.47], [5.23, 5.02, 2.92], [3.94, 2.13, 5.4], [4.02, 8.56, 8.14], [3.61, 9.25, 0.06], [2.47, 0.02, 8.66], [10.19, 10.0, 4.96], [6.55, 7.83, 5.13], [9.46, 5.46, 3.54], [10.13, 1.12, 2.98], [3.77, 2.87, 0.86], [4.84, 5.88, 5.47], [8.34, 9.25, 6.28], [9.19, 5.61, 6.67], [1.39, 5.53, 7.24], [8.66, 3.11, 3.19], [8.32, 2.87, 7.0], [6.39, 0.76, 0.72], [1.39, 9.26, 1.12], [7.94, 2.77, 0.82], [0.76, 5.72, 5.01], [3.86, 0.26, 4.1], [7.75, 0.82, 2.66], [5.43, 7.41, 1.33], [3.24, 2.95, 3.21], [4.41, 1.04, 9.73], [3.82, 6.93, 10.02], [3.36, 4.26, 6.33]], "Fe": [[7.95, 10.22, 9.25], [3.33, 5.8, 1.79], [0.7, 3.53, 3.33], [4.63, 7.21, 3.61], [9.25, 7.56, 4.52], [7.23, 7.23, 2.89], [6.1, 0.15, 5.27], [6.58, 2.17, 9.21], [1.6, 1.68, 1.67], [1.18, 6.48, 0.88], [9.59, 7.08, 1.89], [9.53, 3.79, 5.36]], "Zr": [[5.86, 3.52, 6.87], [2.09, 9.84, 6.26], [1.59, 7.7, 3.64], [8.43, 4.51, 9.12], [8.5, 7.72, 8.48], [5.59, 4.62, 0.09], [7.2, 5.1, 4.73], [1.49, 7.84, 8.92], [5.86, 2.36, 3.11]]}}, "density": {"method": "The volume that VASP's r²SCAN gave after the learned potential's quench.", "known_error": "Against 31 measured amorphous metals it was 3% high on average, and its root-mean-square error in a change was 9%.", "g_per_cm3": 8.03}}